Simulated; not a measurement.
{"step": "SiBrCH3* → SiCH3* + Br*", "face": "TiSi(210)", "about": "Part of a network of reactions for the thermal atomic layer deposition of TiSi on itself. The slab was cut from the crystal at rev-vdW-DF2's lattice (a = 6.520, b = 3.632, c = 4.994 Å), and is 8.2 Å thick, with its lowest 56% of atoms held and Si outermost. In rev-vdW-DF2 it had the lowest surface energy of 38 endings of 9 low-index faces that aren't polar, each in its smallest cell, at chemical potentials midway between those of the film's equilibria with its two neighbouring solids. In rev-vdW-DF2's tests of this slab with Cl, CO and an adatom, a finer k-mesh than the energies' moved an energy of adsorption by up to 0.005 eV (0.3%), a wider cell (where the site was the same) by 0.006 eV (0.4%), and more held layers by 0.03 eV (1.6%), where the percentages are of those energies' mean size.", "method": "Plane-wave PAW DFT in our DFT code. rev-vdW-DF2 made the structures and vibrations, from starts that learned potentials proposed, and r²SCAN+rVV10, optB88-vdW and RPBE are single points on those structures. optB88-vdW is close kin to rev-vdW-DF2, so their agreement shows little, and RPBE has no dispersion, so it binds large fragments too weakly. A star marks what is adsorbed. Each fragment is alone in its cell on a clean face, where a film that grows is crowded and rough. Energies are electronic, with no zero-point energy unless they say so. The slab is Ti32Si32, with its lowest 36 atoms held, in a cell of 0.97 nm² by 25 Å, with a dipole correction. Its k-mesh is 2×2 shifted for structures and 3×3 shifted for energies, which are extrapolated from a Gaussian smearing of 0.2 eV. Each energy had a search for lower electronic states. rev-vdW-DF2's also tested for a magnet, and the other methods have spin only where it found one. Wavenumbers are with the slab held still, so by the reduced mass the stretch of a bond to one of its atoms is too low, by up to about half where that atom is much the lighter. Reactants and products are each at their lowest found, and apart, from runs that aren't among those timed here. Atoms count as bonded within 1.22 times the sum of their covalent radii plus 0.1 Å, and hollows of different stacking aren't told apart.", "search": "The learned potential PET-MAD began 18 scans and 40 guesses with the bonds half made, and refined the lowest, which it also tried at 24 other places. Another learned potential climbed from 32 copies of the lowest tops. DFT tried 4 of the lowest paths, and a lower one may exist. Moves between sites and conformers are taken to be faster than the step. One calculator jumped between all these structures, which is the likely cause of any warning on its trajectory's energy.", "known_errors": ["Against 15 barriers of small molecules on Ru, Rh, Ir and NiAl, derived from measurements (three are those of functionals that match molecular beams, one of them RPBE), the mean absolute error was 0.41 eV (46% of the mean size) in rev-vdW-DF2, 0.50 (55%) in r²SCAN+rVV10, 0.35 (39%) in optB88-vdW and 0.16 (18%) in RPBE. On average rev-vdW-DF2 put the 7 from the gas 0.56 eV (77%) too low, the 5 splittings on the surface 0.29 eV (31%) too low and the 3 recombinations 0.28 eV (22%) too high. In rev-vdW-DF2, 29 differences between them of over 0.2 eV (0.87 on average) were 58% off, and 86% had the right sign. So rev-vdW-DF2 missed our pass mark (0.2 eV and 25%, with differences under 50% off and 85% right in sign). RPBE met it. Trends between faces are barely tested. No measured case had a halogen, a precursor or a large ligand, or was on Mo or a silicide.", "A random 162 steps were searched again on PET-MAD alone, about three times as hard and from another seed. In rev-vdW-DF2 its top was over 0.1 eV lower (about 14% of a typical barrier) in 24, and that much higher in 11. Only 10 of the lower ones were converged saddles that lead to the products, and those were at most 0.5 eV lower.", "As a test of the program alone, VASP made r²SCAN+rVV10 single points on the same structures for 1099 steps of smaller fragments without spin. Its barriers differed from our DFT code's by a mean 0.004 eV (0.6% of their mean size), and by at most 0.03."], "outcome": "The top is a saddle that was converged on DFT's forces, with a negative curvature along its mode. DFT relaxations from its two sides gave the structures before and after it. Those could stop at 0.05 eV/Å, so either may be a shelf and no true minimum.", "top_above_the_reactants_eV": {"rev-vdW-DF2": 0.16, "r²SCAN+rVV10": 0.23, "optB88-vdW": 0.18, "RPBE": 0.37, "range": "0.21 eV, 89% of their mean size (0.07 eV without RPBE)"}, "reaction_energy_eV": {"rev-vdW-DF2": 0.14, "r²SCAN+rVV10": 0.19, "optB88-vdW": 0.14, "RPBE": 0.27, "range": "0.13 eV, 70% of their mean size (0.05 eV without RPBE)", "signs": "agree"}, "rates": {"about": "By transition-state theory, at kT/h over the highest in free energy of the top and the two sides, with no tunnelling, diffusion or count of equivalent paths. Where two fragments meet, a constant is per site, and is to be multiplied by both coverages. The adsorbate's atoms vibrate harmonically on a rigid slab, with imaginary modes and those under 50 cm⁻¹ raised to that, which understates the entropy of what is loosely bound.", "°C": [200, 300, 400], "forward": {"rev-vdW-DF2_zero_point_change_to_the_top_eV": -0.02, "rev-vdW-DF2_prefactor_over_the_top_at_300_°C_per_s": "1.5e+12", "log10_rate_constant_per_s": {"rev-vdW-DF2": [10.7, 11.0, 11.2], "r²SCAN+rVV10": [9.9, 10.3, 10.6], "optB88-vdW": [10.5, 10.8, 11.0], "RPBE": [8.5, 9.1, 9.6], "range": [2.2, 1.9, 1.6], "range_without_RPBE": [0.8, 0.7, 0.6]}}, "backward": {"rev-vdW-DF2_zero_point_change_to_the_top_eV": 0.0, "rev-vdW-DF2_prefactor_over_the_top_at_300_°C_per_s": "2.6e+12", "log10_rate_constant_per_s": {"rev-vdW-DF2": [12.3, 12.3, 12.3], "r²SCAN+rVV10": [12.0, 12.1, 12.2], "optB88-vdW": [12.1, 12.1, 12.2], "RPBE": [11.4, 11.6, 11.8], "range": [0.9, 0.7, 0.5], "range_without_RPBE": [0.3, 0.2, 0.1]}}}, "in_rev-vdW-DF2": {"apart": {"SiBrCH3*": "Si to 1 Si and 2 Ti; Br to 1 Ti", "Br*": "Br to 1 Ti", "SiCH3*": "C to 1 Ti; H to 1 Ti; Si to 2 Si and 2 Ti"}, "along_the_path": {"before": {"eV_against_the_top_on_the_structures_mesh": -0.02, "parting_Si5–Br6_Å": 2.56, "bonded": "Si to 2 Si and 2 Ti; Br to 1 Ti"}, "top": {"eV_against_the_top_on_the_structures_mesh": 0.0, "parting_Si5–Br6_Å": 2.96, "bonded": "Si to 2 Si and 2 Ti; Br to 1 Ti"}, "after": {"eV_against_the_top_on_the_structures_mesh": -0.02, "parting_Si5–Br6_Å": 3.52, "bonded": "C to 1 Ti; H to 1 Ti; Si to 2 Si and 2 Ti; Br to 1 Ti"}}, "at_the_top": {"bonds_to_the_slab_Å": {"Si5–Ti(s)": [2.39, 2.77], "Si5–Si(s)": [2.7, 2.72], "Br6–Ti(s)": [2.54]}, "own_bonds_Å": {"C1–H2": 1.1, "C1–H3": 1.1, "C1–H4": 1.13, "C1–Si5": 1.91}, "bader_charge_e": -0.67, "bader_charges_e": {"C1": -0.73, "H2": 0.05, "H3": 0.06, "H4": -0.04, "Si5": 0.57, "Br6": -0.58}, "work_function_eV": {"clean": 4.59, "with_it": 4.55}, "d_band_centre_of_the_bonded_atoms_when_clean_eV": 1.03, "largest_move_of_a_slab_atom_Å": 0.29, "wavenumbers_cm-1": "35i 47 77 134 148 174 209 259 274 640 723 787 1279 1302 1415 2631 2959 3024", "structure_Å": "C1 0.00 0.00 2.28; H2 0.42 0.70 3.01; H3 -0.53 -0.81 2.80; H4 -0.81 0.59 1.75; Si5 1.47 -0.73 1.29; Br6 1.35 -3.50 2.32; Si(s) 0.25 -2.02 -0.77; Ti(s) 2.58 -0.81 -0.83; Ti(s) -0.37 0.54 -0.36; Si(s) 1.93 1.58 -0.04; Ti(s) 1.88 -3.88 -0.13"}}, "run_times": ["a search for a fragment's poses with the learned potential PET-MAD (70 atoms): 409 s on 16 vCPUs (AMD EPYC).", "a search for a step's saddles with the learned potential PET-MAD (70 atoms): 414 s on 16 vCPUs (Intel Xeon).", "rev-vdW-DF2 search for a saddle and its ends in our DFT code, with the learned potential PET-MAD choosing the steps (70 atoms): 631 s on 16 vCPUs (AMD EPYC).", "rev-vdW-DF2 relaxation of a slab in our DFT code (64 atoms): 52 s on 16 vCPUs (Intel Xeon).", "rev-vdW-DF2 single point on a slab in our DFT code, with a search for lower electronic states, 3 runs (64 to 70 atoms): 60 to 303 s each on 16 vCPUs (AMD EPYC, Intel Xeon).", "r²SCAN+rVV10 single point on a slab in our DFT code, with a search for lower electronic states, 2 runs (64 to 70 atoms): 120 to 346 s each on 16 vCPUs (AMD EPYC, Intel Xeon).", "optB88-vdW single point on a slab in our DFT code, with a search for lower electronic states, 2 runs (64 to 70 atoms): 58 to 72 s each on 16 vCPUs (Intel Xeon).", "RPBE single point on a slab in our DFT code, with a search for lower electronic states, 2 runs (64 to 70 atoms): 28 to 32 s each on 16 vCPUs (AMD EPYC, Intel Xeon).", "searches for saddles and their ends with a learned potential, and not DFT (70 atoms): 21 s on one shared H100.", "rev-vdW-DF2 force constants of an adsorbate by finite differences in our DFT code (70 atoms): 746 s on 16 vCPUs (Intel Xeon)."]}